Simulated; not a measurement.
{"formula": "Sr6SnO8", "space_group": "Fm-3m", "property": "spin–orbit splittings at the band edges", "method": {"name": "r²SCAN with spin–orbit coupling", "program": "dft", "known_error": "In our tests on 11 semiconductors with no atom heavier than tellurium, r²SCAN's split-off energies were typically 5% under the measured ones (in Carrier and Wei, arXiv:cond-mat/0403409), while its gaps are usually too narrow, and its spin splittings have had only one test against measurement (Sakano et al., arXiv:1205.3005)."}, "notes": ["The bands, and so the gap, were made self-consistent with spin–orbit coupling, with no atom moved.", "The crystal has an inversion, which with time reversal keeps every level twofold, so no band's spins are split.", "The remaining notes are on the crystal's structure and ground state.", "The gap in r²SCAN is typically 20 to 30% too narrow, by our tests."], "structure": {"cell": {"a": 10.135}, "sites": [["Sr", "24d", 0, 0.25, 0.25], ["Sn", "4a", 0, 0, 0], ["O", "8c", 0.25, 0.25, 0.25], ["O", "24e", 0.2105, 0, 0]], "relaxed_in": "r²SCAN", "starting_structure": "a calculated one, made by putting other elements into a structure from the Materials Project or the Crystallography Open Database and relaxing it with the learned potential PET-OMat"}, "values": {"r²SCAN_gap_without_the_coupling_eV": 2.91, "r²SCAN_gap_with_the_coupling_eV": 2.9, "valence_top_at": "X", "conduction_bottom_at": "Γ", "valence_spin_splitting_meV": 0, "valence_spin_splitting_coefficient_α_eV_Å": 0, "conduction_spin_splitting_meV": 0, "conduction_spin_splitting_coefficient_α_eV_Å": 0}, "ground_state": {"method": "r²SCAN", "program": "dft", "energy_above_hull_meV_per_atom": 31, "magnetic_order": "none"}, "notes_on_the_results": {"notes": ["Without the coupling, neither edge is a threefold level that lies clear of the other bands, so no split-off energy is given."]}, "run_times": {"this_property": ["r²SCAN+SOC single point with band energies (15 atoms, 4×4×4 k-mesh, with a search for the band edges): 1.8 min on 16 vCPUs (Intel Xeon)."]}}